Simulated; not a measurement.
{"formula": "CaY2O4", "space_group": "Pnma", "property": "relaxed structure and formation energy", "method": {"name": "r²SCAN", "program": "dft", "known_error": "On oxides and halides in our tests, it missed measured formation enthalpies by 0.07 eV per atom and volumes by 1% on average. Its competing phases and elements may have used any of our builds. Put on one zero, their energies agreed within 0.13 meV per atom in nine of ten, but about one magnetic run in fifty ended in another state."}, "notes": ["The hull is built from a list of measured and predicted phases of these elements, in the same method. Most of those were relaxed by a learned potential and then loosely by DFT, which in a few left the potential's cell as it was.", "In our tests the cohesive energies of 22 transition metals missed by 0.4 eV per atom on average, and a compound carries its elements' errors in proportion.", "A label such as Y1 counts that element's sites, in the structure's order.", "The formation energy is relative to fcc Ca, hcp Y (ferromagnetic in r²SCAN, unlike the real metal; the moments lower that metal by about 40 meV per Y atom) and O₂ molecules.", "The relaxed crystal is itself among the listed phases, one from the Materials Project.", "The gap in r²SCAN is typically 20 to 30% too narrow, by our tests."], "structure": {"cell": {"a": 9.773, "b": 3.37, "c": 11.717}, "sites": [["Ca", "4c", 0.2466, 0.25, 0.1467], ["Y", "4c", 0.0862, 0.25, 0.3885], ["Y", "4c", 0.0718, 0.25, 0.8862], ["O", "4c", 0.0739, 0.25, 0.5831], ["O", "4c", 0.281, 0.25, 0.8128], ["O", "4c", 0.3623, 0.25, 0.5166], ["O", "4c", 0.5055, 0.25, 0.2888]], "relaxed_in": "r²SCAN", "before_relaxation": {"source": "a calculated one from the Materials Project", "space_group": "Pnma", "cell": {"a": 9.976, "b": 3.383, "c": 11.829}, "sites": [["Ca", "4c", 0.2492, 0.25, 0.1488], ["Y", "4c", 0.0772, 0.25, 0.3861], ["Y", "4c", 0.079, 0.25, 0.8889], ["O", "4c", 0.0794, 0.25, 0.5787], ["O", "4c", 0.2896, 0.25, 0.8137], ["O", "4c", 0.3681, 0.25, 0.5239], ["O", "4c", 0.4789, 0.25, 0.2826]]}}, "values": {"formation_energy_eV_per_atom": -3.625, "energy_above_hull_meV_per_atom": 60, "cohesive_energy_eV_per_atom": 6.72, "band_gap_eV": 4.25, "gap_is_direct": true, "least_direct_gap_eV": 4.25, "density_g_per_cm3": 4.85, "volume_Å3_per_atom": 13.78, "magnetic_order": "none", "dimensions_of_bonding": 3, "is_polar": false, "nearest_neighbours_Å": {"Y–O": 2.17, "Ca–O": 2.47}, "neighbours": {"Ca": "8 O (7 at 2.47 to 2.59 and 1 at 3.03 Å)", "Y1": "7 O (6 at 2.22 to 2.32 and 1 at 3.09 Å)", "Y2": "6 O at 2.17 to 2.36 Å [YO₆ octahedron, angles 83 to 102°]", "O1": "3 Y (1 at 2.28 and 2 at 2.32 Å) and 2 Ca at 2.54 Å", "O2": "3 Y (1 at 2.22 and 2 at 2.30 Å) and 2 Ca at 2.59 Å", "O3": "4 Y (1 at 2.34, 2 at 2.36 and 1 at 3.09 Å) and 2 Ca at 2.51 Å", "O4": "3 Y (2 at 2.17 and 1 at 2.22 Å) and 2 Ca at 2.47 and 3.03 Å"}, "shortest_distances_of_other_pairs_Å": {"Ca–Y": 3.24, "Ca–Ca": 3.37, "Y–Y": 3.37}, "lowest_mixture_of_other_formulas": [{"formula": "Y2O3", "space_group": "Ia-3", "share_of_atoms": 0.714, "formation_energy_eV_per_atom": -3.871, "structure_is_from": "the Materials Project"}, {"formula": "CaO", "space_group": "Fm-3m", "share_of_atoms": 0.286, "formation_energy_eV_per_atom": -3.219, "structure_is_from": "the Materials Project"}], "energy_above_that_mixture_meV_per_atom": 60}, "notes_on_the_results": {"notes": ["DFT reaches this structure both by itself and after a learned potential has taken the relaxation's first steps. No distortion of lower symmetry was looked for, except any that an order of spins or orbitals brings, so the crystal may be unstable against one.", "Through its 8 O, Ca shares faces with 2 Ca and 2 Y, edges with 7 Y, and corners with 2 Ca and 6 Y. Through its 7 O, Y1 shares faces with 2 Ca, edges with 2 Ca and 6 Y, and corners with 4 Ca and 3 Y. Through its 6 O, Y2 shares edges with 5 Ca and 6 Y, and corners with 2 Ca and 3 Y (Y–O–Y 128 to 180°).", "Another structure of this formula, one from the Materials Project in space group Fd-3m, lies 3 meV per atom below the crystal, which counts as a tie, and its volume is about 14% larger.", "No moments survive from a start with parallel spins.", "The band gap is direct, at Γ."]}, "run_times": {"relaxation_and_ground_state": ["The learned potential PET-MAD, first guess at the structure, which DFT may not use (28 atoms): 12 s on 4 vCPUs (Intel Xeon).", "r²SCAN single point, 2 runs (28 atoms, 24 k-points, spin-polarised): 32 to 33 s each on 4 vCPUs (AMD EPYC).", "r²SCAN single point (28 atoms, 108 k-points): 17 s on 16 vCPUs (AMD EPYC).", "r²SCAN relaxation, 2 runs (28 atoms): 12 s (20 k-points, 6 steps) and 17 s (24 k-points, 5 steps) on 16 vCPUs (AMD EPYC).", "r²SCAN single point with band energies (28 atoms, 24 k-points, bands at 52 k-points): 16 s on 16 vCPUs (AMD EPYC).", "r²SCAN single point with band energies (28 atoms, 24 k-points, bands at 4 k-points): 13 s on 4 vCPUs (AMD EPYC).", "Together these used 23 vCPU-minutes."]}}